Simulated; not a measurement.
{"formula": "Fr2UO2S2", "space_group": "C2/m", "property": "electric field gradients and quadrupole couplings", "method": {"name": "r²SCAN+rVV10", "program": "dft", "known_error": "In our tests on 74 crystals, 83 quadrupole couplings of various elements lay typically 10% from the measured ones, and within 25% four times in five, though small ones can be far off."}, "notes": ["The gradients are for atoms at rest. Vzz is the tensor's principal value of largest size. A coupling is the size of eQVzz/h, for the isotope's tabulated quadrupole moment Q (Stone, IAEA, INDC(NDS)-0833, 2021). The gradients are calculated with harder PAW data than usual, which can change the gradients at elements other than U by about a tenth.", "Spin–orbit coupling is left out, which can move the gradients at and beside U. In our tests it moved some heavy elements' by next to nothing, and Bi's in Bi₂Se₃ by over half.", "The remaining notes are on the crystal's structure and ground state.", "Nearly all the compounds of Fr from which the hull is built are copies of like elements' compounds, so a missing competing phase is likelier than usual.", "The gap in r²SCAN+rVV10 is typically 20 to 30% too narrow, by our tests.", "With spin–orbit coupling a gap in r²SCAN+rVV10 is usually too narrow, so it needn't be nearer the real one than the gap without."], "caution": "Some of these results are doubtful; see the notes after them.", "values": {"sites": {"Fr": {"Vzz_1e21_V_per_m2": 11.4, "asymmetry": 0.8}, "U": {"Vzz_1e21_V_per_m2": 47.1, "asymmetry": 0.75, "Vzz_axis": "towards a neighbouring O"}, "O": {"Vzz_1e21_V_per_m2": 0.94, "asymmetry": 0.85, "isotope": "17O", "quadrupole_coupling_size_MHz": 0.584, "highest_NQR_line_MHz": 0.158}, "S": {"Vzz_1e21_V_per_m2": -4.86, "asymmetry": 0.05, "isotope": "33S", "quadrupole_coupling_size_MHz": 8.16, "highest_NQR_line_MHz": 4.08}}}, "structure": {"cell": {"a": 13.663, "b": 4.139, "c": 7.924, "beta": 118.46}, "sites": [["Fr", "4i", 0.1751, 0, 0.686], ["U", "2a", 0, 0, 0], ["O", "4i", 0.1468, 0, 0.0607], ["S", "4i", 0.4617, 0, 0.7512]], "relaxed_in": "r²SCAN+rVV10", "starting_structure": "a guess, made by putting other elements into another crystal's structure, with its cell estimated from like compounds, by learned potentials and a fit to DFT's volumes"}, "ground_state": {"method": "r²SCAN+rVV10", "program": "dft", "energy_above_hull_meV_per_atom": 0, "magnetic_order": "none"}, "notes_on_the_results": {"notes": ["Where the asymmetry is near 1, Vzz's sign and axis say little."]}, "run_times": {"this_property": ["r²SCAN+rVV10 single point with electric field gradients (7 atoms, 189 k-points, 800 eV cutoff): 95 s on 4 vCPUs (Intel Xeon)."]}}